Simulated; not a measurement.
{"formula": "Na10Co4O9", "space_group": "P-1", "property": "magnetic ground state among collinear orders", "method": {"name": "r²SCAN+U (U = 2.3 eV on Co)", "program": "dft", "known_error": "On oxides and halides with a U in our tests, it told rightly whether a magnet has a net moment or is an antiferromagnet in 158 of 184, missed measured ordered moments by 0.3 μB on average, and gave an order to 10 of 11 that really have none. Its competing phases and elements may have used any of our builds. Put on one zero, their energies agreed within 0.13 meV per atom in nine of ten, but about one magnetic run in fifty ended in another state."}, "notes": ["The moments are spins alone, and a site's is that within a sphere whose radius is about 0.4 of its atom's shortest bond.", "A label such as Co1 counts that element's sites, in the structure's order.", "In our tests on oxides, the gap in r²SCAN with a U missed measured ones by 0.5 eV on average, and was about as often too wide as too narrow."], "caution": "Some of these results are doubtful; see the notes after them.", "values": {"magnetic_order": "antiferromagnetic", "kind_of_order_is_decided_in_this_method": true, "net_moment_μB_per_formula_unit": 0.0, "site_moments_μB": {"Co1": [2.37, -2.37], "Co2": [2.34, -2.34], "Co3": [2.36, -2.36], "Co4": [2.35, -2.35], "O1": [0.13, -0.13], "O2": [0.17, -0.17], "O4": [0.04, -0.04], "O5": [0.16, -0.16], "O6": [0.13, -0.13], "O7": [0.18, -0.18], "O8": [0.18, -0.18], "O9": [0.03, -0.03]}, "list_of_orders": [{"order": "the ground state's order (spins opposed in all of the Co2–Co4 pairs at 2.86 Å, all of the Co1–Co1 pairs at 3.84 Å, all of the Co3–Co4 pairs at 3.89 Å, all of the Co1–Co3 pairs at 4.12 Å and all of the Co2–Co2 pairs at 4.62 Å)", "energy_meV_per_magnetic_atom": -33}, {"order": "spins opposed in all of the Co2–Co4 pairs at 2.86 Å, all of the Co1–Co1 pairs at 3.84 Å, all of the Co3–Co4 pairs at 3.89 Å, all of the Co1–Co3 pairs at 4.12 Å and none of the Co2–Co2 pairs at 4.62 Å", "energy_meV_per_magnetic_atom": -32}, {"order": "spins opposed in all of the Co2–Co4 pairs at 2.86 Å, none of the Co1–Co1 pairs at 3.84 Å, all of the Co3–Co4 pairs at 3.89 Å, all of the Co1–Co3 pairs at 4.12 Å and none of the Co2–Co2 pairs at 4.62 Å", "energy_meV_per_magnetic_atom": -32}, {"order": "parallel spins", "energy_meV_per_magnetic_atom": 0}]}, "structure": {"cell": {"a": 8.343, "b": 8.37, "c": 11.277, "alpha": 86.58, "beta": 70.67, "gamma": 61.1}, "sites": [["Na", "2i", 0.0103, 0.1287, 0.355], ["Na", "2i", 0.1107, 0.7187, 0.8747], ["Na", "2i", 0.1401, 0.1744, 0.6169], ["Na", "2i", 0.1535, 0.3865, 0.3862], ["Na", "2i", 0.1739, 0.8434, 0.1296], ["Na", "2i", 0.2585, 0.4728, 0.6181], ["Na", "2i", 0.3451, 0.0818, 0.1273], ["Na", "2i", 0.3777, 0.3331, 0.864], ["Na", "2i", 0.4774, 0.9246, 0.3775], ["Na", "2i", 0.4974, 0.3856, 0.1083], ["Co", "2i", 0.0619, 0.5374, 0.1417], ["Co", "2i", 0.2419, 0.0368, 0.8502], ["Co", "2i", 0.2955, 0.6806, 0.3589], ["Co", "2i", 0.4214, 0.7496, 0.6477], ["O", "2i", 0.0592, 0.3427, 0.2252], ["O", "2i", 0.092, 0.667, 0.4734], ["O", "2i", 0.1582, 0.9368, 0.7468], ["O", "2i", 0.2038, 0.2575, 0.7807], ["O", "2i", 0.2536, 0.5667, 0.0253], ["O", "2i", 0.3112, 0.8712, 0.2729], ["O", "2i", 0.3577, 0.9246, 0.9625], ["O", "2i", 0.3954, 0.21, 0.4673], ["O", "2i", 0.4423, 0.532, 0.7154]], "relaxed_in": "r²SCAN+U (U = 2.3 eV on Co)", "starting_structure": "a measured one from the Crystallography Open Database"}, "ground_state": {"method": "r²SCAN+U", "program": "dft", "energy_above_hull_meV_per_atom": 0}, "notes_on_the_results": {"notes": ["By their coarse meshes of k-points, the list's energies can be several meV off.", "The lowest calculated mixture of competing phases rests on the fitted energy of Co, with which that metal's compounds are usually off by 0.1 eV for each of its atoms, and seldom by over 0.3. Alloys and other metal-rich compounds of Co are left out in r²SCAN+U, and one of them might lower the mixture.", "Spins are opposed in all of the Co2–Co4 pairs at 2.86 Å and in all of the Co3–Co4 pairs at 3.20 Å.", "This is the lowest state found from 48 collinear starts. The list's distances and energies, per Co, are from rougher runs with fewer k-points, on the structure relaxed from parallel spins. With the two compared states relaxed and with the full k-points, this state lies 35 meV per Co below parallel spins. The list leaves out further states, from −32 up.", "The electrons with a U may settle in several states, and this is the lowest that a search found in this cell."]}}